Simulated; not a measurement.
{"formula": "YNiSb", "space_group": "F-43m", "property": "relaxed structure and ground state", "method": {"name": "LAK", "program": "VASP 6.6.1", "in_general": "The crystal is relaxed with density functional theory in VASP, a plane-wave PAW code, using LAK, a meta-GGA functional, with spin. DFT starts from a learned potential's guess (PET-MAD or PET-OMat) where that lies near the starting structure, and from the starting structure too where the guess goes far. A few collinear magnetic orders are tried wherever a moment survives, and the relaxation keeps the starting symmetry unless such an order lowers it. All this is at 0 K, for perfectly ordered crystals, without zero-point energy, spin–orbit coupling, a Hubbard U or long-range dispersion forces. VASP gives the energies, forces and stresses, and our own optimiser moves the atoms and the cell, with the stress corrected for the finite cutoff."}, "structure": {"cell": {"a": 6.424}, "sites": [["Y", "4a", 0, 0, 0], ["Ni", "4c", 0.25, 0.25, 0.25], ["Sb", "4b", 0.5, 0.5, 0.5]], "relaxed_in": "LAK", "starting_structure": "a measured one from the Crystallography Open Database", "before_relaxation": {"space_group": "F-43m", "cell": {"a": 6.312}, "sites": [["Y", "4a", 0, 0, 0], ["Ni", "4c", 0.25, 0.25, 0.25], ["Sb", "4b", 0.5, 0.5, 0.5]]}}, "values": {"volume_Å3_per_atom": 22.1, "density_g_per_cm3": 6.75, "formation_energy_eV_per_atom": -0.853, "band_gap_eV": 0.52, "least_direct_gap_eV": 1.28, "magnetic_order": "none"}, "measured": ["Measured at an unlisted temperature: a = 6.312 Å (Proc. Rare Earth Res. Conf., 11th 2, 642, 1974; COD 1523479). The relaxed volume is 5.4% larger."], "notes_on_the_results": {"notes": ["Relaxed YNiSb: space group F-43m, 3 atoms in the primitive cell, 22.10 Å³ per atom, 6.75 g/cm³", "Neighbours: Y has 4 Ni at 2.78 Å and 6 Sb at 3.21 Å. Ni has 4 Sb at 2.78 Å and 4 Y at 2.78 Å. Sb has 4 Ni at 2.78 Å and 6 Y at 3.21 Å.", "Formation energy: −0.853 eV per atom, from hcp Y (space group P6_3/mmc, ferromagnetic in LAK, unlike the real metal), ferromagnetic fcc Ni (space group Fm-3m) and rhombohedral Sb (space group R-3m).", "Magnetism: no moments survive from a start with parallel spins.", "Band gap (LAK): 0.52 eV, indirect, from Γ to X. The least direct gap is 1.28 eV, at a point near k = (0.13, 0.04, 0.01). Here k is in the reciprocal axes of the conventional cell."]}, "run_times": {"this_calculation": ["VASP, LAK single point, 3 runs (3 atoms): from 40 s (4×4×4 k-mesh, spin-polarised, light settings) to 61 s (8×8×8 k-mesh) on 4 vCPUs (Intel Xeon), summing to 2.5 min.", "The learned potential PET-OMat, finite-difference Hessian to precondition DFT's relaxation (3 atoms): 4 s on 4 vCPUs (AMD EPYC).", "VASP, LAK relaxation (3 atoms, 6×6×6 k-mesh, 4 steps): 2.4 min on 4 vCPUs (Intel Xeon).", "VASP, LAK single point with band energies (3 atoms, 7×7×7 k-mesh, bands at 101 k-points): 2.9 min on 4 vCPUs (Intel Xeon).", "Together these used 31 vCPU-minutes."]}}